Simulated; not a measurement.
{"formula": "CaMn2O2(PO4)2", "space_group": "Fddd", "property": "Bader charges", "method": {"name": "r²SCAN+U (U = 1.7 eV on Mn), with Bader's analysis of the density", "program": "our DFT code", "known_error": "In our tests on over 100 crystals, our DFT code's and VASP's mean charges of an element differed by 0.01 e in the median, and by about 0.3 e at most, in perchlorates, where our DFT code's match a calculation with all the electrons."}, "notes": ["Sites are numbered by element in the order of the structure's list, and are given only where an element's atoms differ by 0.05 e or more.", "A Bader charge is not an oxidation state: in a salt it's usually smaller, and in an alloy it also counts how the atoms share the space.", "Our own script averages the atoms' charges, and gives any maximum of the density on a bond between two like atoms of a non-metal or metalloid to those atoms.", "The remaining notes are on the crystal's structure and ground state.", "In our tests on oxides, the gap in r²SCAN with a U missed measured ones by 0.5 eV on average, and was about as often too wide as too narrow.", "r²SCAN+U can choose the wrong magnetic order, or give one to a crystal that really has none."], "structure": {"origin_choice": 2, "cell": {"a": 7.072, "b": 11.303, "c": 15.801}, "sites": [["Ca", "8a", 0.125, 0.125, 0.125], ["Mn", "16d", 0.5, 0.5, 0.5], ["P", "16g", 0.125, 0.125, 0.3351], ["O", "16g", 0.125, 0.125, 0.5401], ["O", "32h", 0.0481, 0.3667, 0.5265], ["O", "32h", 0.1133, 0.015, 0.8576]], "relaxed_in": "r²SCAN+U (U = 1.7 eV on Mn)", "starting_structure": "a calculated one from the Materials Project"}, "values": {"mean_charges_e": {"Ca": 1.69, "Mn": 2.07, "P": 3.88, "O": -1.36}, "charges_of_unlike_sites_e": {"O1": -0.94, "O2": -1.47, "O3": -1.46}, "mean_basin_volumes_Å3": {"Ca": 11.9, "Mn": 6.8, "P": 2.7, "O": 12.7}}, "ground_state": {"method": "r²SCAN+U", "program": "our DFT code", "energy_above_hull_meV_per_atom": 90, "magnetic_order": "antiferromagnetic"}, "run_times": {"this_property": ["Our DFT code, r²SCAN+U single point with Bader charges (30 atoms, 135 k-points, spin-polarised): 67 s on 16 vCPUs (AMD EPYC)."]}}